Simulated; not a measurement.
{"formula": "Zr4ZnAlN2", "space_group": "P-6m2", "property": "orbital make-up of the electronic states", "method": {"name": "r²SCAN, with Löwdin's projections of the states", "program": "our DFT code", "known_error": "In our tests on 61 crystals, our DFT code and VASP agreed within 0.05 eV on a centre and 1 point on a share nine times in ten, but another choice of orbitals often changes a share by 10 to 60% of itself, and typically moves a centre by 0.1 eV, or by 0.3 for an early metal's d and 0.7 for a metal's p."}, "notes": ["Our DFT code projects the states on free atoms' orbitals, made orthogonal by Löwdin's method, and our own script averages over energy, so counts and shares are approximate.", "A shell's centre is the mean energy of the middle 80% of its filled states, over all its element's atoms, and its marks are the means around their 10% and 90% points. Its count includes its share of the bonds, so a formally empty shell has one too.", "What a shell has below the lowest energy that is counted, as in the 2s bands of N, O and F, is left out, so its count can be short.", "In our tests against measurement (in arXiv:1505.05245 and arXiv:2007.11150), r²SCAN put the d states of Zn and Cd 1.6 to 3.2 eV too high.", "Energies are from the Fermi level, and states are counted down to −12 eV, or −17 for Zn 3d. A shell may have gaps between its marks, so its centre is a mean and needn't be a level. Weight in a distant band can pull a mark far out, and the centre too.", "Densities of states are of both spins, and are converged to about 5%, except beside narrow peaks and in dips. Those at the Fermi level are averaged over about 0.1 eV, so beside a steep edge they take in its tail.", "The rest of the states lies in shells that aren't named, such as most elements' outer s, or in no orbital, as between the atoms. Most metals' empty p shells aren't projected on, so their neighbours' counts and shares take in part of that weight."], "structure": {"cell": {"a": 3.265, "c": 14.139}, "sites": [["Zr", "2g", 0, 0, 0.3364], ["Zr", "2h", "1/3", "2/3", 0.1582], ["Zn", "1a", 0, 0, 0], ["Al", "1d", "1/3", "2/3", 0.5], ["N", "2i", "2/3", "1/3", 0.2452]], "relaxed_in": "r²SCAN", "starting_structure": "a calculated one from the Open Quantum Materials Database"}, "values": {"filled_shells": {"Zr 4d": {"electrons_per_atom": 2.8, "centre_eV": -2.55, "lower_mark_eV": -5.7, "upper_mark_eV": -0.5}, "Zn 3d": {"electrons_per_atom": 9.9, "centre_eV": -6.93, "lower_mark_eV": -7.1, "upper_mark_eV": -6.8}, "Al 3p": {"electrons_per_atom": 2.2, "centre_eV": -2.32, "lower_mark_eV": -5.8, "upper_mark_eV": -0.9}, "N 2p": {"electrons_per_atom": 4.0, "centre_eV": -5.21, "lower_mark_eV": -6.1, "upper_mark_eV": -4.1}}, "states_at_the_fermi_level_per_eV_per_atom": 0.34, "mean_states_per_eV_per_atom_in_ranges_from_the_fermi_level": {"−1.5 to 0 eV": 0.59, "−0.3 to 0 eV": 0.3, "0 to 0.3 eV": 0.32, "0 to 1.5 eV": 0.44}, "shares_at_the_fermi_level_percent": {"Zr 4d": 81, "Al 3p": 3, "N 2p": 3, "Zn 3d": 1, "the rest": 12}, "states_at_the_fermi_level_per_eV_per_atom_of_its_element": {"Zr 4d": 0.55, "Zn 3d": 0.016, "Al 3p": 0.092, "N 2p": 0.038}}, "ground_state": {"method": "r²SCAN", "program": "our DFT code", "energy_above_hull_meV_per_atom": 87, "magnetic_order": "none"}, "notes_on_the_results": {"notes": ["Within 1.5 eV of the Fermi level the density of states, per eV and atom and averaged over about 0.1 eV, is highest (1.04) at −1.25 eV. It stays above half of that from −1.63 to −1.07 eV, which reaches beyond those 1.5 eV. Within 1.5 eV of the Fermi level it is lowest (0.28) at −0.20 eV."]}, "run_times": {"this_property": ["Our DFT code, r²SCAN single point with density of states (8 atoms, 507 k-points, 2,645-point k-mesh for the density of states): 52 s on 4 vCPUs (AMD EPYC)."]}}